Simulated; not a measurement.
{"material": "amorphous Si₈₆Ge₁₄ oxide", "family": "silicate glasses and oxynitrides", "design": {"base": "Si", "second": "Ge", "second_percent": 14, "third": null, "third_percent": 0, "fourth": null, "fourth_percent": 0, "nitrogen": 0}, "nominal_atomic_percent": {"Ge": 4.67, "O": 66.67, "Si": 28.67}, "method": "One cell of this glass, which learned potentials quenched from the melt and DFT then relaxed. One cell's values scatter about the glass's. Springs kept the hot anions from pairing. So fast a quench leaves more disorder than a real glass has, and the composition may really crystallise or unmix. VASP then calculated the cells in r²SCAN+rVV10 at one k-point, without spin. A cell counts as relaxed if no force is over 0.15 eV/Å. A learned potential proposes how the ions follow a strain or a field, and directions in which it slides are pinned. That can leave one cell's modulus a fifth too high. The moduli are Voigt's averages, an upper bound. Neighbours are counted within 1.32 times the cation's usual distance to its three nearest anions, and their means are over the cations. The mean bond length averages each kind of bond's median. The formation energy is from the elements' crystals and molecules, whose runs had their own cutoff and k-meshes, with no correction. The electrons' responses are plain r²SCAN's. The spectrum is of independent electrons on a finer mesh, with the empty bands raised by HSE06's shift. Tauc's line is fitted where α is 30,000 to 100,000 per cm, and no gap is given where it ends well below the cells' lowest transitions. The index is at 633 nm, from ε∞ in a finite field, with that spectrum's dispersion.", "check_against_measurements": {"summary": "Against measurements on dense films and bulk glasses of oxides and oxynitrides, this method's mean error, and its root-mean-square error in a change, were: density 1% low and 5% (45 cases); Young's modulus 18% low and 21% (29 cases); index 1% high and 3% (34 cases); dielectric constant κ 3% low and 37% (76 cases); Tauc gap 13% low and 23% (31 cases, and 1 with no value). Over amorphous materials of all sorts, they were 1% high and 2% for 50 bond lengths, and 1% high and 13% for 53 coordination numbers. No formation energy or thermal conductivity was compared.", "properties": {"density": {"bar": "met", "least_change_taken_as_resolved": "12%"}, "Young's modulus": {"bar": "missed, with an error in a change of 21% (23% among films), against a bar of 11% and 64% for predicting no change", "least_change_taken_as_resolved": "26%"}, "refractive index": {"bar": "missed, with an error in a change of 4.1% among films, against a bar of 3.5% and 19% for predicting no change", "least_change_taken_as_resolved": "7%"}, "dielectric constant κ": {"bar": "missed, with an error in a change of 37% (45% among films), against a bar of 15% and 90% for predicting no change", "least_change_taken_as_resolved": "45%"}, "Tauc gap": {"bar": "missed, with an error in a change of 23%, against a bar of 9% and 39% for predicting no change", "least_change_taken_as_resolved": "26%"}, "mean bond length": {"bar": "missed, with an error in a change of 2.7% among films, against a bar of 2% and 22% for predicting no change", "least_change_taken_as_resolved": "4%"}, "mean coordination number": {"bar": "missed, with an error in a change of 13% (15% among films), against a bar of 10% and 69% for predicting no change", "least_change_taken_as_resolved": "17%"}}}, "atoms_in_the_cell": {"Ge": 5, "O": 66, "Si": 28}, "density_g_per_cm3": 2.618, "youngs_modulus_gpa": 68.471, "mean_coordination": 4.03, "mean_bond_length_angstrom": 1.642, "formation_energy_ev_per_atom": -2.762, "bulk_modulus_gpa": 39.414, "shear_modulus_gpa": 28.283, "failures": [], "structure_from_the_learned_potential": {"cubic_cell_side_angstrom": 11.206, "positions_angstrom": {"Ge": [[2.207, 6.87, 1.362], [3.359, 1.198, 0.324], [10.283, 7.559, 4.767], [1.245, 4.745, 10.716], [8.505, 1.405, 1.261]], "O": [[2.177, 7.519, 3.034], [6.401, 6.64, 2.077], [8.7, 6.473, 8.937], [10.399, 9.791, 0.318], [1.432, 8.393, 0.768], [8.208, 4.507, 10.718], [10.108, 6.794, 3.212], [1.024, 9.439, 9.572], [1.055, 4.691, 6.36], [4.721, 2.506, 4.885], [1.597, 0.985, 0.683], [1.319, 3.505, 0.804], [2.968, 10.955, 8.803], [10.123, 6.199, 5.814], [2.833, 9.67, 4.525], [9.733, 4.607, 1.811], [8.327, 9.672, 9.781], [3.014, 2.153, 7.675], [10.901, 1.834, 7.004], [5.001, 11.078, 4.091], [0.44, 4.614, 3.808], [0.028, 6.28, 8.184], [4.663, 6.746, 7.58], [10.578, 7.622, 10.283], [5.471, 8.665, 0.741], [9.93, 8.504, 7.733], [6.372, 1.97, 3.099], [0.106, 2.051, 2.67], [8.947, 8.571, 5.252], [0.569, 8.421, 4.934], [5.205, 4.54, 6.353], [5.638, 4.185, 1.498], [9.967, 2.395, 0.471], [6.931, 0.219, 8.176], [8.177, 11.042, 0.706], [4.117, 0.083, 6.423], [1.394, 2.414, 5.081], [4.848, 8.887, 5.945], [8.885, 10.795, 6.603], [8.308, 2.161, 7.149], [3.663, 2.235, 10.187], [2.284, 6.1, 10.839], [10.71, 4.733, 10.479], [6.733, 6.704, 10.674], [3.466, 8.715, 10.179], [8.103, 8.426, 0.921], [4.083, 4.365, 8.693], [5.269, 5.057, 3.837], [8.935, 1.192, 2.921], [6.828, 0.912, 5.516], [4.33, 1.944, 1.56], [9.687, 2.776, 4.893], [2.791, 8.616, 7.661], [0.727, 5.875, 1.538], [5.708, 9.697, 9.565], [7.365, 8.928, 7.512], [2.897, 7.225, 5.532], [2.984, 4.416, 4.682], [9.828, 4.195, 7.263], [3.823, 6.118, 1.706], [4.147, 10.873, 0.253], [1.647, 3.742, 9.322], [7.103, 2.265, 0.733], [1.598, 0.172, 6.594], [6.54, 5.104, 8.615], [10.919, 0.505, 4.691]], "Si": [[7.709, 0.701, 6.842], [7.551, 5.676, 9.732], [10.87, 5.473, 2.661], [3.845, 7.823, 6.704], [6.696, 7.601, 0.819], [1.461, 4.031, 4.943], [7.066, 9.917, 8.776], [5.2, 5.544, 2.288], [2.541, 9.392, 9.04], [2.95, 0.563, 7.405], [4.549, 4.124, 4.944], [0.567, 2.164, 1.156], [9.596, 4.164, 0.253], [10.093, 7.268, 8.788], [4.204, 10.201, 5.208], [3.094, 3.138, 8.965], [5.809, 2.606, 1.71], [10.201, 1.657, 3.804], [9.662, 2.772, 6.562], [8.803, 9.168, 6.758], [10.909, 5.349, 6.916], [8.791, 9.667, 0.129], [5.709, 1.309, 4.426], [0.633, 1.194, 5.855], [5.133, 5.208, 7.814], [2.117, 8.193, 4.452], [4.708, 9.51, 10.815], [0.332, 8.787, 10.892]]}}, "structure_relaxed_by_dft": {"cubic_cell_side_angstrom": 11.183, "positions_angstrom": {"Ge": [[2.2, 6.859, 1.353], [3.325, 1.193, 0.325], [10.26, 7.542, 4.764], [1.236, 4.737, 10.688], [8.463, 1.403, 1.262]], "O": [[2.132, 7.481, 3.038], [6.417, 6.62, 2.076], [8.689, 6.459, 8.917], [10.379, 9.801, 0.312], [1.429, 8.389, 0.773], [8.179, 4.503, 10.701], [10.084, 6.784, 3.206], [1.021, 9.424, 9.545], [1.073, 4.68, 6.35], [4.713, 2.494, 4.859], [1.564, 0.968, 0.677], [1.318, 3.488, 0.796], [2.976, 10.933, 8.789], [10.111, 6.184, 5.815], [2.837, 9.643, 4.504], [9.711, 4.582, 1.814], [8.315, 9.675, 9.752], [3.014, 2.148, 7.652], [10.883, 1.817, 7.002], [5.013, 11.048, 4.066], [0.44, 4.608, 3.802], [0.054, 6.274, 8.182], [4.663, 6.732, 7.567], [10.552, 7.618, 10.276], [5.468, 8.655, 0.761], [9.918, 8.488, 7.719], [6.368, 1.975, 3.069], [0.096, 2.056, 2.672], [8.927, 8.561, 5.243], [0.569, 8.407, 4.954], [5.19, 4.522, 6.34], [5.61, 4.185, 1.469], [9.945, 2.386, 0.468], [6.881, 0.215, 8.15], [8.131, 11.011, 0.725], [4.123, 0.081, 6.399], [1.39, 2.402, 5.072], [4.852, 8.862, 5.925], [8.865, 10.781, 6.609], [8.291, 2.16, 7.169], [3.65, 2.232, 10.168], [2.285, 6.092, 10.811], [10.678, 4.734, 10.451], [6.713, 6.704, 10.641], [3.453, 8.688, 10.17], [8.106, 8.399, 0.907], [4.071, 4.362, 8.68], [5.275, 5.04, 3.821], [8.904, 1.19, 2.92], [6.835, 0.927, 5.491], [4.296, 1.949, 1.564], [9.662, 2.77, 4.903], [2.795, 8.602, 7.641], [0.718, 5.858, 1.519], [5.69, 9.653, 9.551], [7.346, 8.903, 7.497], [2.899, 7.199, 5.519], [2.985, 4.402, 4.646], [9.828, 4.186, 7.275], [3.829, 6.147, 1.71], [4.138, 10.856, 0.255], [1.63, 3.734, 9.288], [7.066, 2.258, 0.699], [1.604, 0.156, 6.58], [6.535, 5.087, 8.589], [10.886, 0.491, 4.686]], "Si": [[7.685, 0.709, 6.835], [7.535, 5.668, 9.71], [10.846, 5.462, 2.653], [3.847, 7.804, 6.688], [6.693, 7.588, 0.819], [1.465, 4.019, 4.928], [7.04, 9.895, 8.759], [5.2, 5.541, 2.276], [2.54, 9.371, 9.024], [2.956, 0.558, 7.387], [4.546, 4.112, 4.923], [0.542, 2.159, 1.15], [9.57, 4.156, 0.249], [10.082, 7.254, 8.778], [4.21, 10.176, 5.183], [3.082, 3.132, 8.944], [5.779, 2.606, 1.685], [10.17, 1.653, 3.804], [9.645, 2.765, 6.573], [8.786, 9.152, 6.749], [10.906, 5.337, 6.917], [8.772, 9.658, 0.126], [5.713, 1.308, 4.398], [0.632, 1.178, 5.846], [5.126, 5.191, 7.8], [2.108, 8.171, 4.449], [4.696, 9.485, 10.808], [0.33, 8.787, 10.876]]}}, "run_times": ["melt and quench on the learned potential PET-MAD-S 1.6 (with VASP's single points, to correct its pressure), 6 runs (99 to 102 atoms): 6,043 to 8,438 s each on 4 vCPUs (AMD EPYC).", "r²SCAN+rVV10 relaxation in VASP, 6 runs (99 to 102 atoms): 420 to 2,054 s each on 16 vCPUs (AMD EPYC, Intel Xeon).", "r²SCAN response to a field in VASP, 4 runs (99 to 102 atoms): 1,317 to 1,893 s each on 16 vCPUs (AMD EPYC).", "r²SCAN+rVV10 force constants in VASP, 4 runs (99 to 102 atoms): 794 to 1,789 s each on 16 vCPUs (AMD EPYC, Intel Xeon).", "r²SCAN+rVV10 elastic constants in VASP, 6 runs (99 to 102 atoms): 1,362 to 2,485 s each on 16 vCPUs (AMD EPYC).", "HSE06 levels in VASP, 4 runs (99 to 102 atoms): 157 to 307 s each on 16 vCPUs (AMD EPYC).", "r²SCAN optical spectrum in VASP, 4 runs (99 to 102 atoms): 490 to 1,256 s each on 16 vCPUs (AMD EPYC).", "r²SCAN response to a field in VASP (again, by damped steps, as the Born charges had missed their sum rule) (99 atoms): 1,747 s on 16 vCPUs (AMD EPYC)."]}